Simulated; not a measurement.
{"formula": "Sc4NBrCl4", "space_group": "C2/m", "property": "optical response and colour of a metal", "method": {"name": "r²SCAN", "program": "dft", "known_error": "In our tests on 21 metals, its reflectance near 633 nm missed the measured one by 4 percentage points in the median, but by 19 to 28 in copper, TiN and AuAl₂, and in an earlier test by 38 in VN."}, "notes": ["The spectrum is that of independent particles, without local fields or spin–orbit coupling. The free electrons' damping isn't calculated, but taken as 0.1 eV. The transitions between bands are smeared by 0.1 eV, and their lifetimes, which would smooth peaks and dips, are left out.", "A reflectance is a flat surface's at normal incidence, and the colour is that of its mirror reflection in daylight. They and ε are means over polarisations. The film is free-standing and has that mean ε, and the sunlight is AM1.5G. The sphere is far smaller than the wavelength, and a value for a range is a mean over photon energy. The dip is the lowest clear local minimum from 390 to 750 nm, and its place is only rough."], "caution": "Some of these results are doubtful; see the notes after them.", "structure": {"cell": {"a": 15.857, "b": 3.482, "c": 7.466, "beta": 103.8}, "sites": [["Sc", "4i", 0.1392, 0, 0.0726], ["Sc", "4i", 0.5001, 0, 0.1944], ["N", "2a", 0, 0, 0], ["Br", "2c", 0, 0, 0.5], ["Cl", "4i", 0.331, 0, 0.1606], ["Cl", "4i", 0.3348, 0, 0.672]], "relaxed_in": "r²SCAN", "starting_structure": "a calculated one from the Open Quantum Materials Database"}, "values": {"unscreened_plasma_energy_of_free_electrons_eV": null, "polarisation_of_plasmon_and_onset": "none, as they are those of the mean ε", "lowest_plasmon_eV": null, "interband_onset_eV": null, "reflectance_percent": {"450 nm": 27, "550 nm": 42, "633 nm": 31, "650 nm": 30}, "permittivity_at_633_nm": {"ε1": 5.3, "ε2": 7.7}, "dip_in_reflectance": {"wavelength_nm": 650, "reflectance_percent": 30}, "interband_ε2": {"0.5 eV": 0.66, "0.75 eV": 10, "1 eV": 6.8, "1.25 eV": 6.2, "1.5 eV": 8.5, "2 eV": 8.4, "3 eV": 3.3, "5 eV": 1.2}, "colour_CIELAB": {"L*": 69, "a*": -14, "b*": 13, "C*": 19}, "sunlight_absorbed_by_an_opaque_piece_percent": 62, "daylight_through_a_10_nm_film_percent": 51, "width_of_hyperbolic_range_eV": 0.47, "absorption_of_a_small_sphere_in_water_um2_per_um3": {"400 to 700 nm": 29, "700 to 1350 nm": 11}, "mean_interband_ε2_from_800_to_2500_nm": 7.0}, "ground_state": {"method": "r²SCAN", "program": "dft", "energy_above_hull_meV_per_atom": 30, "magnetic_order": "none"}, "notes_on_the_results": {"notes": ["In this method it is a semimetal, whose few free carriers depend on how the Fermi level is smeared. Their plasma energy comes out about 1.5 eV (2.5 along b, 0.3 at 15° from c and 0.2 at 29° from a), which is too rough to count as a value, and the plasmon gets none either.", "Up to 8 eV, the mean ε₂ of the transitions between bands has local peaks of 14 at 0.8 eV, 9.0 at 1.4 eV and 9.9 at 2.1 eV. It is already over 1 at 0.3 eV, the lowest energy that is looked at, so no onset is given. But it falls under 1 higher up. Counting only energies below 5 eV, it stays there longest from 3.66 eV, and that stretch ends at 4.77 eV.", "At 633 nm, by axis, ε is 1.1 + 4.1i along b, 6.1 + 7.4i at 28° from c and 8.7 + 11i at 42° from a. Depending on the polarisation, the reflectance runs from 23 to 41%, a contrast of 18 points.", "Between 0.5 and 5 eV, a small sphere of it in water absorbs with its most prominent peak at 2.40 eV, where its cross-section for each volume is 42 μm² per μm³ and ε is −2.1 + 2.2i for the polarisation that absorbs most. The sphere's plasmon needs ε₁ near −3.5 and a small ε₂.", "From 0.96 eV to 1.43 eV the crystal is hyperbolic: ε₁ is negative for one polarisation and positive for another, and in both larger in size than ε₂. The loss matters least at 1.24 eV, where ε is −9.9 + 5.3i along b and 13 + 2.9i nearly perpendicular to the ab plane. Its lower end is set by the negative ε₁, and just beyond it ε is −23 + 23i along b. Its upper end is set by the positive ε₁, and just beyond it ε is 11 + 12i at 8° from c. The next widest such range is from 0.30 to 0.60 eV.", "The remaining notes are on the crystal's structure and ground state.", "The ground state's bands, in r²SCAN, touch or overlap only slightly, and that functional can close a real gap."]}, "run_times": {"this_property": ["r²SCAN single point with independent-particle optics (10 atoms, 160 k-points, 80-point k-mesh for the optics, 120 bands, k·p interpolation between the k-points): 1.9 min on 4 vCPUs (Intel Xeon)."]}}